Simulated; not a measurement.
{"formula": "BaCaTi2O6", "space_group": "Amm2", "property": "Raman spectrum", "method": {"name": "harmonic modes at Γ, from force constants, Born charges and Raman tensors by perturbation theory in r²SCAN, with Placzek's formula for a powder's areas at 532 nm and 300 K, off resonance", "program": "The DFT code, with our own scripts for the modes, their symmetries and their areas", "known_error": "In our tests on 40 insulators, half of 110 measured Raman lines were met within 1.4%, and nine in ten within 7%; the line of largest area was the one that is measured strongest in 8 of 10 crystals (whose spectra we took from memory), and no efficiency was set against a measured one."}, "notes": ["Strongest means of largest area. Widths aren't calculated, and a narrow line may stand taller.", "Only a few kinds of bond are examined in naming a mode's motion, so it may also stretch others.", "Stability away from Γ wasn't calculated.", "The remaining notes are on the crystal's structure and ground state.", "The gap in r²SCAN is typically 20 to 30% too narrow, by our tests."], "caution": "Some of these results are doubtful; see the notes after them.", "values": {"lines_allowed_by_symmetry": 27, "strongest_line_cm-1": 679, "strongest_line_percent_of_area": 11, "strongest_line_efficiency_1e-9_per_cm_per_sr": 230, "total_efficiency_1e-9_per_cm_per_sr": 2200, "lines": [{"frequency_cm-1": 93, "symmetry": "B2", "area_percent_of_strongest": 4, "kinetic_energy_and_motion": "Ba 34%, Ti 34%, O 20%"}, {"frequency_cm-1": 120, "symmetry": "B1", "area_percent_of_strongest": 3, "kinetic_energy_and_motion": "Ca 59%, Ba 37%"}, {"frequency_cm-1": 126, "symmetry": "A1", "area_percent_of_strongest": 28, "kinetic_energy_and_motion": "Ba 46%, Ca 22%, O 17%"}, {"frequency_cm-1": 164, "symmetry": "B1", "area_percent_of_strongest": 3, "kinetic_energy_and_motion": "Ca 29%, O 24%, Ba 24%"}, {"frequency_cm-1": 174, "symmetry": "A2", "area_percent_of_strongest": 36, "kinetic_energy_and_motion": "Ti 87%"}, {"frequency_cm-1": 177, "symmetry": "B2", "area_percent_of_strongest": "<1", "kinetic_energy_and_motion": "Ti 38%, O 30%, Ba 24%"}, {"frequency_cm-1": 183, "symmetry": "A1", "area_percent_of_strongest": 10, "kinetic_energy_and_motion": "O 77%, Ca 20%"}, {"frequency_cm-1": 201, "symmetry": "A1", "area_percent_of_strongest": 81, "kinetic_energy_and_motion": "O 38%, Ca 36%"}, {"frequency_cm-1": 210, "symmetry": "B2", "area_percent_of_strongest": 84, "kinetic_energy_and_motion": "O 53%, Ti 27%, Ca 18%"}, {"frequency_cm-1": 238, "symmetry": "B1", "area_percent_of_strongest": 95, "kinetic_energy_and_motion": "O 67%, Ti 32%; stretches Ti–O"}, {"frequency_cm-1": 250, "symmetry": "B2", "area_percent_of_strongest": 83, "kinetic_energy_and_motion": "Ca 44%, O 40%"}, {"frequency_cm-1": 285, "symmetry": "A1", "area_percent_of_strongest": 59, "kinetic_energy_and_motion": "O 92%"}, {"frequency_cm-1": 288, "symmetry": "B2", "area_percent_of_strongest": 63, "kinetic_energy_and_motion": "O 77%, Ti 17%"}, {"frequency_cm-1": 290, "symmetry": "B1", "area_percent_of_strongest": 89, "kinetic_energy_and_motion": "O 82%, Ti 17%"}, {"frequency_cm-1": 293, "symmetry": "A2", "area_percent_of_strongest": 3, "kinetic_energy_and_motion": "O 89%"}, {"frequency_cm-1": 328, "symmetry": "A1", "area_percent_of_strongest": 4, "kinetic_energy_and_motion": "O 74%, Ti 22%"}, {"frequency_cm-1": 358, "symmetry": "B2", "area_percent_of_strongest": 9, "kinetic_energy_and_motion": "O 91%"}, {"frequency_cm-1": 377, "symmetry": "B1", "area_percent_of_strongest": 6, "kinetic_energy_and_motion": "O 99%"}, {"frequency_cm-1": 418, "symmetry": "A1", "area_percent_of_strongest": 16, "kinetic_energy_and_motion": "O 71%, Ti 29%"}, {"frequency_cm-1": 445, "symmetry": "A1", "area_percent_of_strongest": 4, "kinetic_energy_and_motion": "O 89%"}, {"frequency_cm-1": 465, "symmetry": "A2", "area_percent_of_strongest": 13, "kinetic_energy_and_motion": "O 98%; stretches Ti–O"}, {"frequency_cm-1": 492, "symmetry": "A1", "area_percent_of_strongest": 4, "kinetic_energy_and_motion": "Ti 67%, O 30%"}, {"frequency_cm-1": 514, "symmetry": "B2", "area_percent_of_strongest": 37, "kinetic_energy_and_motion": "O 99%; stretches Ti–O"}, {"frequency_cm-1": 531, "symmetry": "B1", "area_percent_of_strongest": 40, "kinetic_energy_and_motion": "O 99%; stretches Ti–O"}, {"frequency_cm-1": 651, "symmetry": "B2", "area_percent_of_strongest": 48, "kinetic_energy_and_motion": "O 77%, Ti 23%; stretches Ti–O"}, {"frequency_cm-1": 679, "symmetry": "A1", "area_percent_of_strongest": 100, "kinetic_energy_and_motion": "O 84%, Ti 16%; stretches Ti–O"}, {"frequency_cm-1": 805, "symmetry": "B2", "area_percent_of_strongest": 24, "kinetic_energy_and_motion": "O 86%; stretches Ti–O"}], "optical_modes_by_where_symmetry_allows_them": {"Raman": "3A2", "Raman and infrared": "9A1 + 6B1 + 9B2"}, "mean_electronic_permittivity": 4.82}, "structure": {"cell": {"a": 3.828, "b": 7.652, "c": 8.689}, "sites": [["Ba", "2a", 0, 0, 0], ["Ca", "2a", 0, 0, 0.4378], ["Ti", "4e", 0.5, 0.2386, 0.7302], ["O", "2b", 0.5, 0, 0.2481], ["O", "2b", 0.5, 0, 0.7929], ["O", "4d", 0, 0.2444, 0.271], ["O", "4e", 0.5, 0.213, 0.5264]], "relaxed_in": "r²SCAN", "starting_structure": "a calculated one, made by putting other elements into a structure from the Materials Project or the Crystallography Open Database and relaxing it with the learned potential PET-OMat"}, "ground_state": {"method": "r²SCAN", "program": "dft", "energy_above_hull_meV_per_atom": 31, "magnetic_order": "none"}, "notes_on_the_results": {"notes": ["The line at 238 cm⁻¹ is 95% as strong as the strongest, so a small error could make them change places.", "In the vibration at 679 cm⁻¹, with the largest move of an atom taken as 0.1 Å, the first-order changes of length include 0.00 to +0.13 Å for Ti–O (1.78 to 2.01 Å long, and changing most at 1.78) and −0.04 to −0.01 Å for Ca–O (2.37 to 2.63 Å long, and changing most at 2.63).", "For the three strongest lines, the sites with at least 15% of the kinetic energy are: O4 (80%) and Ti (16%) in the A1 line at 679 cm⁻¹; O1 (32%), Ti (32%), O2 (18%) and O3 (16%) in the B1 line at 238 cm⁻¹; O4 (70%) and Ti (17%) in the B1 line at 290 cm⁻¹. An element's sites are numbered in the structure's order.", "Polar modes are given at their transverse frequencies, with only the Raman area that is scattered within about 15 cm⁻¹ of those. Their longitudinal and oblique waves scatter at other frequencies, up to 823 cm⁻¹, and are left out of the lines, the total and the shares."]}, "run_times": {"this_property": ["r²SCAN DFPT Γ-point phonons, permittivity and Born charges with their ground state (10 atoms, 72 k-points, further k-points of its own for the field's response): 22 s on 16 vCPUs (AMD EPYC).", "r²SCAN DFPT Raman tensors and χ⁽²⁾ with their ground state (10 atoms, 36 k-points, 200-point k-mesh for the density and further k-points of its own for the field's response): 67 s on 16 vCPUs (Intel Xeon).", "Together these used 24 vCPU-minutes."]}}